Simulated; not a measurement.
{"material": "amorphous Al₂Zn₂O₅ on GaN", "family": "amorphous insulators on GaN and silicon carbide", "design": {"channel": "GaN", "host": "Zn", "guest": "Al", "share": 0.5, "nitrogen": 0}, "what": "one periodic stack of amorphous Al₂Zn₂O₅ and GaN(0001), with two interfaces", "formula": "Al30Ga120Zn30H18N120O84", "method": "Quenched from the melt with the learned potential PET-MAD, and partly relaxed in r²SCAN with the channel's inner planes held. The barriers use this stack's line-up, HSE06 edges for the channel, and dielectric-dependent PBE0 edges for the vibrating glass. The channel is two mirrored halves, whose backs are capped with hydrogen and face each other across a gap.", "check_against_measurements": {"summary": "Barriers for holes were compared with 18 photoemission values from three groups, mostly of simple oxides on GaN. A change of insulator within one group's values was 0.63 eV off, against 1.03 eV for predicting no change, but among the metal oxides alone it was hardly better than predicting no change. Barriers for electrons failed the same check (1.6 eV off, no better than no change), and oxynitrides, the interface's own dipole and the other properties are unchecked.", "properties": {"barrier for holes": {"bar": "missed, with an error in a change of 0.63 eV, where 0.5 was allowed and predicting no change gives 1.03", "least_change_taken_as_resolved": "0.65 eV"}}, "failed": {"barrier for electrons": "an error in a change of 1.63 eV, against a bar of 0.50 and 1.60 for predicting no change"}}, "known_limit": "Against 12 measured cases on GaN and SiC, ten of this method's conduction edges were within about 0.8 eV, as often high as low. MgO's was about 3 eV too low, and that of an oxide of Al and Ti 1.5 eV too high. So a change in the barrier for electrons between insulators was no better than predicting none.", "caveats": ["By our own rule, a cell is partly crystallised if its cations' strongest Bragg peak is over half a perfect crystal's. Glassy ones have 0.15 to 0.4 of it, and some lie between.", "The hybrid's gaps of these glasses can miss those of real films by about 2 eV either way. Silica's is 9.9 eV against a measured 8.9 (Afanas'ev and Stesmans, 2000), and MgO's barriers on GaN are 2.3 eV for holes and 0.1 for electrons, against a measured 1.2 and 2.8 (Supardan and colleagues, 2019)."], "against_photoemission": "This very pair wasn't compared. In the check's Al₂O₃ on GaN, the insulator's conduction edge over the channel's valence edge is 0.13 eV above the median of 3 series of measurements (whose values span 0.8 eV), and the barrier for holes is within 0.1 eV of the median of 2 series of measurements (whose values span 0.8 eV). In the check's Al₀.₆₄Ti₀.₃₆O₁.₆₈ on GaN, the insulator's conduction edge over the channel's valence edge is 1.55 eV above one group's measured value, and the barrier for holes is 0.66 eV above one group's measured value. In the check's ZnO on GaN, the barrier for holes is 0.71 eV below one group's measured value. This design may miss by another amount.", "quench_ps": 14.4, "partly_crystallised": false, "strongest_bragg_peak_of_the_cations": 0.429, "barriers_ev": {"electrons": 0.459, "holes": 1.685}, "r2scan_gap_at_one_k_point_ev": 2.301, "largest_force_left_ev_angstrom": 0.056, "structure_from_learned_potential": {"lattice_angstrom": [[9.567, 5.524, 0.0], [-9.567, 5.524, 0.0], [0.0, 0.0, 47.794]], "sites_fractional": [["Ga", 0.002, 0.5001, 0.5859], ["Ga", 0.1651, 0.8314, 0.5868], ["Ga", 0.0015, 0.0035, 0.5873], ["Ga", 0.1677, 0.3302, 0.5866], ["Ga", 0.3334, 0.6685, 0.5877], ["Ga", 0.3331, 0.166, 0.5871], ["Ga", 0.5057, 0.4989, 0.5873], ["Ga", 0.6673, 0.8342, 0.59], ["Ga", 0.5015, 0.0006, 0.5878], ["Ga", 0.673, 0.3367, 0.5854], ["Ga", 0.8383, 0.6682, 0.5866], ["Ga", 0.8343, 0.1687, 0.5871], ["N", 0.1672, 0.667, 0.573], ["N", 0.3336, 0.9985, 0.5742], ["N", 0.1684, 0.1658, 0.5729], ["N", 0.3368, 0.5003, 0.5749], ["N", 0.5027, 0.8342, 0.5747], ["N", 0.5016, 0.3313, 0.5734], ["N", 0.67, 0.6697, 0.5747], ["N", 0.8318, 0.9998, 0.5746], ["N", 0.6676, 0.1661, 0.5736], ["N", 0.8375, 0.5027, 0.5723], ["N", 0.0014, 0.837, 0.5736], ["N", 0.0019, 0.3332, 0.5733], ["Ga", 0.1669, 0.6668, 0.5326], ["Ga", 0.3335, 0.9998, 0.5331], ["Ga", 0.1669, 0.1663, 0.5325], ["Ga", 0.3339, 0.5002, 0.5334], ["Ga", 0.5008, 0.8335, 0.5335], ["Ga", 0.4999, 0.3329, 0.5327], ["Ga", 0.6672, 0.6677, 0.5334], ["Ga", 0.8327, 0.9994, 0.5334], ["Ga", 0.6667, 0.1662, 0.5328], ["Ga", 0.834, 0.5006, 0.5321], ["Ga", 0.0003, 0.834, 0.5328], ["Ga", 0.0001, 0.3332, 0.5326], ["N", 0.0, 0.5, 0.5193], ["N", 0.1667, 0.8333, 0.5193], ["N", 0.0, 0.0, 0.5193], ["N", 0.1667, 0.3333, 0.5193], ["N", 0.3333, 0.6667, 0.5193], ["N", 0.3333, 0.1667, 0.5193], ["N", 0.5, 0.5, 0.5193], ["N", 0.6667, 0.8333, 0.5193], ["N", 0.5, 0.0, 0.5193], ["N", 0.6667, 0.3333, 0.5193], ["N", 0.8333, 0.6667, 0.5193], ["N", 0.8333, 0.1667, 0.5193], ["Ga", 0.0, 0.5, 0.4784], ["Ga", 0.1667, 0.8333, 0.4784], ["Ga", 0.0, 0.0, 0.4784], ["Ga", 0.1667, 0.3333, 0.4784], ["Ga", 0.3333, 0.6667, 0.4784], ["Ga", 0.3333, 0.1667, 0.4784], ["Ga", 0.5, 0.5, 0.4784], ["Ga", 0.6667, 0.8333, 0.4784], ["Ga", 0.5, 0.0, 0.4784], ["Ga", 0.6667, 0.3333, 0.4784], ["Ga", 0.8333, 0.6667, 0.4784], ["Ga", 0.8333, 0.1667, 0.4784], ["N", 0.1667, 0.6667, 0.465], ["N", 0.3333, 1.0, 0.465], ["N", 0.1667, 0.1667, 0.465], ["N", 0.3333, 0.5, 0.465], ["N", 0.5, 0.8333, 0.465], ["N", 0.5, 0.3333, 0.465], ["N", 0.6667, 0.6667, 0.465], ["N", 0.8333, 1.0, 0.465], ["N", 0.6667, 0.1667, 0.465], ["N", 0.8333, 0.5, 0.465], ["N", 0.0, 0.8333, 0.465], ["N", 1.0, 0.3333, 0.465], ["Ga", 0.1667, 0.6667, 0.424], ["Ga", 0.3333, 1.0, 0.424], ["Ga", 0.1667, 0.1667, 0.424], ["Ga", 0.3333, 0.5, 0.424], ["Ga", 0.5, 0.8333, 0.424], ["Ga", 0.5, 0.3333, 0.424], ["Ga", 0.6667, 0.6667, 0.424], ["Ga", 0.8333, 1.0, 0.424], ["Ga", 0.6667, 0.1667, 0.424], ["Ga", 0.8333, 0.5, 0.424], ["Ga", 0.0, 0.8333, 0.424], ["Ga", 1.0, 0.3333, 0.424], ["N", 0.0, 0.5, 0.4106], ["N", 0.1667, 0.8333, 0.4106], ["N", 0.0, 0.0, 0.4106], ["N", 0.1667, 0.3333, 0.4106], ["N", 0.3333, 0.6667, 0.4106], ["N", 0.3333, 0.1667, 0.4106], ["N", 0.5, 0.5, 0.4106], ["N", 0.6667, 0.8333, 0.4106], ["N", 0.5, 0.0, 0.4106], ["N", 0.6667, 0.3333, 0.4106], ["N", 0.8333, 0.6667, 0.4106], ["N", 0.8333, 0.1667, 0.4106], ["Ga", 0.0, 0.5, 0.3697], ["Ga", 0.1667, 0.8333, 0.3697], ["Ga", 0.0, 0.0, 0.3697], ["Ga", 0.1667, 0.3333, 0.3697], ["Ga", 0.3333, 0.6667, 0.3697], ["Ga", 0.3333, 0.1667, 0.3697], ["Ga", 0.5, 0.5, 0.3697], ["Ga", 0.6667, 0.8333, 0.3697], ["Ga", 0.5, 0.0, 0.3697], ["Ga", 0.6667, 0.3333, 0.3697], ["Ga", 0.8333, 0.6667, 0.3697], ["Ga", 0.8333, 0.1667, 0.3697], ["N", 0.1667, 0.6667, 0.3563], ["N", 0.3333, 1.0, 0.3563], ["N", 0.1667, 0.1667, 0.3563], ["N", 0.3333, 0.5, 0.3563], ["N", 0.5, 0.8333, 0.3563], ["N", 0.5, 0.3333, 0.3563], ["N", 0.6667, 0.6667, 0.3563], ["N", 0.8333, 1.0, 0.3563], ["N", 0.6667, 0.1667, 0.3563], ["N", 0.8333, 0.5, 0.3563], ["N", 0.0, 0.8333, 0.3563], ["N", 1.0, 0.3333, 0.3563], ["H", 0.3333, 1.0, 0.335], ["H", 0.1667, 0.1667, 0.335], ["H", 0.3333, 0.5, 0.335], ["H", 0.5, 0.8333, 0.335], ["H", 0.6667, 0.6667, 0.335], ["H", 0.6667, 0.1667, 0.335], ["H", 0.8333, 0.5, 0.335], ["H", 0.0, 0.8333, 0.335], ["H", 1.0, 0.3333, 0.335], ["Ga", 0.9997, 0.4991, 0.0016], ["Ga", 0.1653, 0.8286, 0.9975], ["Ga", 0.0022, 0.9989, 0.9995], ["Ga", 0.1601, 0.3269, 0.0019], ["Ga", 0.3339, 0.6601, 0.9979], ["Ga", 0.3307, 0.1636, 0.9991], ["Ga", 0.4988, 0.4961, 0.0029], ["Ga", 0.6715, 0.8328, 0.9999], ["Ga", 0.4989, 0.9926, 0.9999], ["Ga", 0.6612, 0.3259, 0.002], ["Ga", 0.8327, 0.6638, 0.9977], ["Ga", 0.8313, 0.1652, 0.0005], ["N", 0.1701, 0.6642, 0.0129], ["N", 0.332, 0.9966, 0.0116], ["N", 0.167, 0.1639, 0.0139], ["N", 0.329, 0.4942, 0.0135], ["N", 0.4993, 0.8262, 0.0129], ["N", 0.4962, 0.3276, 0.0146], ["N", 0.6686, 0.6641, 0.0132], ["N", 0.8363, 0.0018, 0.0132], ["N", 0.6642, 0.1607, 0.0142], ["N", 0.8296, 0.4964, 0.0128], ["N", 0.9982, 0.8295, 0.0125], ["N", 0.9958, 0.3313, 0.0144], ["Ga", 0.1682, 0.6672, 0.0538], ["Ga", 0.3329, 0.9994, 0.0534], ["Ga", 0.167, 0.166, 0.0545], ["Ga", 0.3325, 0.5, 0.0544], ["Ga", 0.4997, 0.8319, 0.0538], ["Ga", 0.499, 0.3319, 0.0549], ["Ga", 0.6681, 0.6671, 0.0542], ["Ga", 0.8341, 0.0005, 0.0541], ["Ga", 0.6664, 0.1655, 0.0547], ["Ga", 0.8329, 0.5003, 0.0541], ["Ga", 0.9999, 0.8326, 0.0535], ["Ga", 0.9992, 0.333, 0.0549], ["N", 0.0, 0.5, 0.0677], ["N", 0.1667, 0.8333, 0.0677], ["N", 0.0, 0.0, 0.0677], ["N", 0.1667, 0.3333, 0.0677], ["N", 0.3333, 0.6667, 0.0677], ["N", 0.3333, 0.1667, 0.0677], ["N", 0.5, 0.5, 0.0677], ["N", 0.6667, 0.8333, 0.0677], ["N", 0.5, 0.0, 0.0677], ["N", 0.6667, 0.3333, 0.0677], ["N", 0.8333, 0.6667, 0.0677], ["N", 0.8333, 0.1667, 0.0677], ["Ga", 0.0, 0.5, 0.1087], ["Ga", 0.1667, 0.8333, 0.1087], ["Ga", 0.0, 0.0, 0.1087], ["Ga", 0.1667, 0.3333, 0.1087], ["Ga", 0.3333, 0.6667, 0.1087], ["Ga", 0.3333, 0.1667, 0.1087], ["Ga", 0.5, 0.5, 0.1087], ["Ga", 0.6667, 0.8333, 0.1087], ["Ga", 0.5, 0.0, 0.1087], ["Ga", 0.6667, 0.3333, 0.1087], ["Ga", 0.8333, 0.6667, 0.1087], ["Ga", 0.8333, 0.1667, 0.1087], ["N", 0.1667, 0.6667, 0.1221], ["N", 0.3333, 1.0, 0.1221], ["N", 0.1667, 0.1667, 0.1221], ["N", 0.3333, 0.5, 0.1221], ["N", 0.5, 0.8333, 0.1221], ["N", 0.5, 0.3333, 0.1221], ["N", 0.6667, 0.6667, 0.1221], ["N", 0.8333, 1.0, 0.1221], ["N", 0.6667, 0.1667, 0.1221], ["N", 0.8333, 0.5, 0.1221], ["N", 0.0, 0.8333, 0.1221], ["N", 1.0, 0.3333, 0.1221], ["Ga", 0.1667, 0.6667, 0.163], ["Ga", 0.3333, 1.0, 0.163], ["Ga", 0.1667, 0.1667, 0.163], ["Ga", 0.3333, 0.5, 0.163], ["Ga", 0.5, 0.8333, 0.163], ["Ga", 0.5, 0.3333, 0.163], ["Ga", 0.6667, 0.6667, 0.163], ["Ga", 0.8333, 1.0, 0.163], ["Ga", 0.6667, 0.1667, 0.163], ["Ga", 0.8333, 0.5, 0.163], ["Ga", 0.0, 0.8333, 0.163], ["Ga", 1.0, 0.3333, 0.163], ["N", 0.0, 0.5, 0.1764], ["N", 0.1667, 0.8333, 0.1764], ["N", 0.0, 0.0, 0.1764], ["N", 0.1667, 0.3333, 0.1764], ["N", 0.3333, 0.6667, 0.1764], ["N", 0.3333, 0.1667, 0.1764], ["N", 0.5, 0.5, 0.1764], ["N", 0.6667, 0.8333, 0.1764], ["N", 0.5, 0.0, 0.1764], ["N", 0.6667, 0.3333, 0.1764], ["N", 0.8333, 0.6667, 0.1764], ["N", 0.8333, 0.1667, 0.1764], ["Ga", 0.0, 0.5, 0.2174], ["Ga", 0.1667, 0.8333, 0.2174], ["Ga", 0.0, 0.0, 0.2174], ["Ga", 0.1667, 0.3333, 0.2174], ["Ga", 0.3333, 0.6667, 0.2174], ["Ga", 0.3333, 0.1667, 0.2174], ["Ga", 0.5, 0.5, 0.2174], ["Ga", 0.6667, 0.8333, 0.2174], ["Ga", 0.5, 0.0, 0.2174], ["Ga", 0.6667, 0.3333, 0.2174], ["Ga", 0.8333, 0.6667, 0.2174], ["Ga", 0.8333, 0.1667, 0.2174], ["N", 0.1667, 0.6667, 0.2308], ["N", 0.3333, 1.0, 0.2308], ["N", 0.1667, 0.1667, 0.2308], ["N", 0.3333, 0.5, 0.2308], ["N", 0.5, 0.8333, 0.2308], ["N", 0.5, 0.3333, 0.2308], ["N", 0.6667, 0.6667, 0.2308], ["N", 0.8333, 1.0, 0.2308], ["N", 0.6667, 0.1667, 0.2308], ["N", 0.8333, 0.5, 0.2308], ["N", 0.0, 0.8333, 0.2308], ["N", 1.0, 0.3333, 0.2308], ["H", 0.3333, 1.0, 0.2521], ["H", 0.1667, 0.1667, 0.2521], ["H", 0.3333, 0.5, 0.2521], ["H", 0.5, 0.8333, 0.2521], ["H", 0.6667, 0.6667, 0.2521], ["H", 0.6667, 0.1667, 0.2521], ["H", 0.8333, 0.5, 0.2521], ["H", 0.0, 0.8333, 0.2521], ["H", 1.0, 0.3333, 0.2521], ["Al", 0.0053, 0.6492, 0.9468], ["O", 0.7355, 0.4214, 0.716], ["O", 0.4568, 0.2215, 0.8723], ["O", 0.8245, 0.2022, 0.9608], ["O", 0.318, 0.673, 0.6256], ["Zn", 0.9982, 0.9318, 0.8909], ["O", 0.9481, 0.8235, 0.7777], ["O", 0.8465, 0.4981, 0.6638], ["O", 0.1554, 0.9265, 0.8779], ["O", 0.7062, 0.207, 0.6707], ["Zn", 0.6581, 0.8508, 0.8092], ["Al", 0.9648, 0.9628, 0.8021], ["Al", 0.6887, 0.4961, 0.6455], ["O", 0.2576, 0.5716, 0.8213], ["O", 0.0111, 0.3358, 0.6648], ["O", 0.1558, 0.3099, 0.6251], ["O", 0.7062, 0.6423, 0.6687], ["O", 0.3237, 0.1912, 0.9597], ["Al", 0.5312, 0.6404, 0.752], ["O", 0.8512, 0.4969, 0.774], ["Al", 0.7776, 0.269, 0.8451], ["O", 0.6615, 0.7989, 0.7696], ["O", 0.0204, 0.3639, 0.9121], ["O", 0.3922, 0.9346, 0.8828], ["Zn", 0.8402, 0.8368, 0.6493], ["O", 0.5324, 0.49, 0.6256], ["O", 0.1969, 0.7462, 0.7839], ["Al", 0.6526, 0.1563, 0.9484], ["O", 0.0038, 0.0208, 0.6261], ["O", 0.2678, 0.835, 0.7189], ["Al", 0.6359, 0.2899, 0.6918], ["Zn", 0.227, 0.2506, 0.8299], ["O", 0.4714, 0.8697, 0.6767], ["Zn", 0.8203, 0.6118, 0.6968], ["Zn", 0.0925, 0.4168, 0.8087], ["O", 0.8383, 0.3881, 0.8729], ["Zn", 0.3355, 0.8642, 0.7558], ["O", 0.0721, 0.1133, 0.9108], ["O", 0.4837, 0.842, 0.811], ["Zn", 0.014, 0.6923, 0.7672], ["O", 0.4327, 0.0396, 0.7752], ["Al", 0.4947, 0.3296, 0.9476], ["O", 0.9965, 0.4928, 0.962], ["O", 0.6916, 0.6122, 0.7487], ["O", 0.4756, 0.665, 0.866], ["Zn", 0.6382, 0.3171, 0.8925], ["Al", 0.5741, 0.0177, 0.8885], ["Zn", 0.5154, 0.015, 0.824], ["Al", 0.8536, 0.3402, 0.6484], ["O", 0.9913, 0.6955, 0.7222], ["O", 0.6676, 0.2877, 0.8195], ["O", 0.001, 0.4996, 0.6251], ["Al", 0.6044, 0.7481, 0.8916], ["O", 0.5663, 0.3145, 0.7621], ["Al", 0.81, 0.797, 0.7548], ["O", 0.6966, 0.84, 0.9621], ["O", 0.6585, 0.0952, 0.8558], ["Al", 0.3307, 0.0401, 0.8675], ["O", 0.8447, 0.1823, 0.6264], ["Zn", 0.6601, 0.9008, 0.7251], ["Al", 0.003, 0.4861, 0.8911], ["O", 0.4961, 0.4749, 0.9646], ["Al", 0.9909, 0.34, 0.9481], ["O", 0.6675, 0.8343, 0.63], ["Zn", 0.3116, 0.1522, 0.6977], ["Zn", 0.5398, 0.6491, 0.6483], ["O", 0.637, 0.1593, 0.9123], ["Al", 0.7897, 0.3354, 0.7913], ["Zn", 0.1945, 0.7733, 0.8889], ["O", 0.2084, 0.2197, 0.6776], ["O", 0.7468, 0.2101, 0.764], ["O", 0.3312, 0.1639, 0.6262], ["O", 0.2932, 0.3601, 0.9253], ["Al", 0.3257, 0.7089, 0.7975], ["O", 0.5519, 0.9881, 0.7306], ["Zn", 0.105, 0.6096, 0.7089], ["Al", 0.0998, 0.098, 0.747], ["Zn", 0.5146, 0.1866, 0.6393], ["O", 0.2941, 0.9855, 0.6776], ["O", 0.1709, 0.5897, 0.8746], ["Zn", 0.1621, 0.9966, 0.6442], ["Zn", 0.1838, 0.4911, 0.6424], ["O", 0.541, 0.6372, 0.9205], ["Al", 0.1655, 0.185, 0.9437], ["O", 0.0259, 0.0228, 0.9614], ["O", 0.8006, 0.8071, 0.9026], ["Zn", 0.3459, 0.3397, 0.6482], ["O", 0.8849, 0.0409, 0.671], ["Al", 0.9711, 0.0017, 0.6984], ["O", 0.8344, 0.8928, 0.7233], ["Al", 0.5653, 0.1421, 0.7502], ["Zn", 0.1286, 0.3284, 0.6951], ["Zn", 0.3959, 0.6655, 0.692], ["O", 0.8498, 0.6522, 0.9583], ["O", 0.3646, 0.0463, 0.831], ["O", 0.4021, 0.3308, 0.8083], ["O", 0.0057, 0.8809, 0.6755], ["Zn", 0.6595, 0.0093, 0.6515], ["O", 0.5309, 0.7045, 0.7189], ["Zn", 0.5314, 0.8275, 0.9441], ["Al", 0.9986, 0.6465, 0.6433], ["O", 0.8281, 0.9113, 0.8248], ["Al", 0.1259, 0.8497, 0.6984], ["O", 0.6062, 0.4202, 0.9196], ["O", 0.5021, 0.0099, 0.6269], ["O", 0.8521, 0.6581, 0.6252], ["O", 0.1124, 0.2989, 0.9638], ["Al", 0.2998, 0.561, 0.857], ["O", 0.2165, 0.3697, 0.8573], ["O", 0.2622, 0.1652, 0.7627], ["O", 0.6961, 0.3491, 0.6238], ["O", 0.3666, 0.6459, 0.9596], ["O", 0.5477, 0.339, 0.6675], ["O", 0.1316, 0.0631, 0.817], ["O", 0.9023, 0.3179, 0.817], ["Al", 0.4118, 0.3201, 0.7716], ["O", 0.3561, 0.522, 0.6652], ["O", 0.0298, 0.1754, 0.723], ["O", 0.1448, 0.8168, 0.6258], ["Zn", 0.9241, 0.2038, 0.7565], ["O", 0.4918, 0.1558, 0.7131], ["O", 0.1479, 0.7939, 0.9605], ["O", 0.0149, 0.63, 0.9105], ["O", 0.116, 0.7024, 0.6735], ["Al", 0.7163, 0.4678, 0.7497], ["Al", 0.3998, 0.5239, 0.9411], ["O", 0.2021, 0.51, 0.7169], ["O", 0.1196, 0.9991, 0.7195], ["O", 0.6053, 0.8966, 0.905], ["Al", 0.4263, 0.9645, 0.7012], ["Zn", 0.4954, 0.2704, 0.8331], ["O", 0.1014, 0.3756, 0.7701], ["Zn", 0.707, 0.6178, 0.9297], ["Zn", 0.3269, 0.8346, 0.6454], ["O", 0.3977, 0.453, 0.7534], ["Al", 0.9908, 0.1724, 0.6442], ["Zn", 0.8603, 0.9194, 0.9391], ["O", 0.5325, 0.9915, 0.9619], ["O", 0.3697, 0.6536, 0.7661], ["Zn", 0.1522, 0.3001, 0.8945], ["Al", 0.2515, 0.4871, 0.7512], ["O", 0.9664, 0.0621, 0.7722], ["Zn", 0.2772, 0.0462, 0.7954], ["O", 0.6083, 0.276, 0.9643]]}, "structure_after_r2scan": {"lattice_angstrom": [[9.567, 5.524, 0.0], [-9.567, 5.524, 0.0], [0.0, 0.0, 47.794]], "sites_fractional": [["Ga", 0.0018, 0.5023, 0.5861], ["Ga", 0.165, 0.834, 0.587], ["Ga", 0.0014, 0.0057, 0.5875], ["Ga", 0.1671, 0.3318, 0.5871], ["Ga", 0.3327, 0.6705, 0.5877], ["Ga", 0.3334, 0.1688, 0.5876], ["Ga", 0.5058, 0.5015, 0.5873], ["Ga", 0.6674, 0.8369, 0.5898], ["Ga", 0.5008, 0.0027, 0.5877], ["Ga", 0.6733, 0.3391, 0.5855], ["Ga", 0.8382, 0.6703, 0.5865], ["Ga", 0.8339, 0.171, 0.5873], ["N", 0.1667, 0.6692, 0.5731], ["N", 0.3333, 0.0011, 0.5743], ["N", 0.1686, 0.168, 0.5732], ["N", 0.3364, 0.5021, 0.5751], ["N", 0.5022, 0.8362, 0.5747], ["N", 0.5019, 0.3337, 0.5736], ["N", 0.6703, 0.6723, 0.5746], ["N", 0.8323, 0.0026, 0.5747], ["N", 0.6676, 0.1684, 0.5736], ["N", 0.8376, 0.5047, 0.5723], ["N", 0.0014, 0.8394, 0.5737], ["N", 0.0016, 0.3353, 0.5735], ["Ga", 0.1667, 0.6671, 0.5327], ["Ga", 0.3334, 0.0002, 0.5332], ["Ga", 0.167, 0.1667, 0.5327], ["Ga", 0.3337, 0.5003, 0.5335], ["Ga", 0.5007, 0.8338, 0.5335], ["Ga", 0.4999, 0.3331, 0.5328], ["Ga", 0.6673, 0.6681, 0.5333], ["Ga", 0.8328, 0.9999, 0.5335], ["Ga", 0.6667, 0.1665, 0.5328], ["Ga", 0.8342, 0.5008, 0.5322], ["Ga", 0.0003, 0.8344, 0.5329], ["Ga", 0.0002, 0.3335, 0.5328], ["N", 0.0, 0.5, 0.5193], ["N", 0.1667, 0.8333, 0.5193], ["N", 0.0, 0.0, 0.5193], ["N", 0.1667, 0.3333, 0.5193], ["N", 0.3333, 0.6667, 0.5193], ["N", 0.3333, 0.1667, 0.5193], ["N", 0.5, 0.5, 0.5193], ["N", 0.6667, 0.8333, 0.5193], ["N", 0.5, 0.0, 0.5193], ["N", 0.6667, 0.3333, 0.5193], ["N", 0.8333, 0.6667, 0.5193], ["N", 0.8333, 0.1667, 0.5193], ["Ga", 0.0, 0.5, 0.4784], ["Ga", 0.1667, 0.8333, 0.4784], ["Ga", 0.0, 0.0, 0.4784], ["Ga", 0.1667, 0.3333, 0.4784], ["Ga", 0.3333, 0.6667, 0.4784], ["Ga", 0.3333, 0.1667, 0.4784], ["Ga", 0.5, 0.5, 0.4784], ["Ga", 0.6667, 0.8333, 0.4784], ["Ga", 0.5, 0.0, 0.4784], ["Ga", 0.6667, 0.3333, 0.4784], ["Ga", 0.8333, 0.6667, 0.4784], ["Ga", 0.8333, 0.1667, 0.4784], ["N", 0.1667, 0.6667, 0.465], ["N", 0.3333, 1.0, 0.465], ["N", 0.1667, 0.1667, 0.465], ["N", 0.3333, 0.5, 0.465], ["N", 0.5, 0.8333, 0.465], ["N", 0.5, 0.3333, 0.465], ["N", 0.6667, 0.6667, 0.465], ["N", 0.8333, 1.0, 0.465], ["N", 0.6667, 0.1667, 0.465], ["N", 0.8333, 0.5, 0.465], ["N", 0.0, 0.8333, 0.465], ["N", 1.0, 0.3333, 0.465], ["Ga", 0.1667, 0.6667, 0.424], ["Ga", 0.3333, 1.0, 0.424], ["Ga", 0.1667, 0.1667, 0.424], ["Ga", 0.3333, 0.5, 0.424], ["Ga", 0.5, 0.8333, 0.424], ["Ga", 0.5, 0.3333, 0.424], ["Ga", 0.6667, 0.6667, 0.424], ["Ga", 0.8333, 1.0, 0.424], ["Ga", 0.6667, 0.1667, 0.424], ["Ga", 0.8333, 0.5, 0.424], ["Ga", 0.0, 0.8333, 0.424], ["Ga", 1.0, 0.3333, 0.424], ["N", 0.0, 0.5, 0.4106], ["N", 0.1667, 0.8333, 0.4106], ["N", 0.0, 0.0, 0.4106], ["N", 0.1667, 0.3333, 0.4106], ["N", 0.3333, 0.6667, 0.4106], ["N", 0.3333, 0.1667, 0.4106], ["N", 0.5, 0.5, 0.4106], ["N", 0.6667, 0.8333, 0.4106], ["N", 0.5, 0.0, 0.4106], ["N", 0.6667, 0.3333, 0.4106], ["N", 0.8333, 0.6667, 0.4106], ["N", 0.8333, 0.1667, 0.4106], ["Ga", 0.0, 0.5, 0.3697], ["Ga", 0.1667, 0.8333, 0.3697], ["Ga", 0.0, 0.0, 0.3697], ["Ga", 0.1667, 0.3333, 0.3697], ["Ga", 0.3333, 0.6667, 0.3697], ["Ga", 0.3333, 0.1667, 0.3697], ["Ga", 0.5, 0.5, 0.3697], ["Ga", 0.6667, 0.8333, 0.3697], ["Ga", 0.5, 0.0, 0.3697], ["Ga", 0.6667, 0.3333, 0.3697], ["Ga", 0.8333, 0.6667, 0.3697], ["Ga", 0.8333, 0.1667, 0.3697], ["N", 0.1667, 0.6667, 0.3563], ["N", 0.3333, 1.0, 0.3563], ["N", 0.1667, 0.1667, 0.3563], ["N", 0.3333, 0.5, 0.3563], ["N", 0.5, 0.8333, 0.3563], ["N", 0.5, 0.3333, 0.3563], ["N", 0.6667, 0.6667, 0.3563], ["N", 0.8333, 1.0, 0.3563], ["N", 0.6667, 0.1667, 0.3563], ["N", 0.8333, 0.5, 0.3563], ["N", 0.0, 0.8333, 0.3563], ["N", 1.0, 0.3333, 0.3563], ["H", 0.3333, 1.0, 0.335], ["H", 0.1667, 0.1667, 0.335], ["H", 0.3333, 0.5, 0.335], ["H", 0.5, 0.8333, 0.335], ["H", 0.6667, 0.6667, 0.335], ["H", 0.6667, 0.1667, 0.335], ["H", 0.8333, 0.5, 0.335], ["H", 0.0, 0.8333, 0.335], ["H", 1.0, 0.3333, 0.335], ["Ga", 0.9998, 0.5005, 0.0015], ["Ga", 0.1649, 0.8295, 0.9976], ["Ga", 0.0022, 0.9999, 0.9992], ["Ga", 0.1593, 0.3278, 0.0016], ["Ga", 0.3342, 0.6614, 0.9978], ["Ga", 0.3304, 0.1652, 0.9988], ["Ga", 0.4985, 0.4974, 0.0027], ["Ga", 0.6717, 0.8345, 0.9994], ["Ga", 0.4987, 0.9936, 0.9997], ["Ga", 0.6611, 0.3268, 0.0018], ["Ga", 0.8326, 0.6651, 0.9977], ["Ga", 0.831, 0.1667, 0.0002], ["N", 0.1703, 0.6651, 0.0129], ["N", 0.332, 0.9982, 0.0114], ["N", 0.167, 0.1651, 0.0138], ["N", 0.3288, 0.4949, 0.0134], ["N", 0.4997, 0.8276, 0.0127], ["N", 0.4962, 0.3288, 0.0144], ["N", 0.6684, 0.6656, 0.013], ["N", 0.8365, 0.0033, 0.013], ["N", 0.6641, 0.1617, 0.0141], ["N", 0.8296, 0.4974, 0.0128], ["N", 0.9981, 0.8308, 0.0125], ["N", 0.9955, 0.3324, 0.0143], ["Ga", 0.1682, 0.6673, 0.0538], ["Ga", 0.3328, 0.9996, 0.0533], ["Ga", 0.1669, 0.1661, 0.0543], ["Ga", 0.3323, 0.5, 0.0543], ["Ga", 0.4998, 0.8322, 0.0537], ["Ga", 0.4988, 0.332, 0.0548], ["Ga", 0.6682, 0.6674, 0.054], ["Ga", 0.8342, 0.0007, 0.054], ["Ga", 0.6664, 0.1656, 0.0546], ["Ga", 0.8328, 0.5004, 0.0541], ["Ga", 0.9998, 0.8329, 0.0534], ["Ga", 0.9991, 0.3331, 0.0548], ["N", 0.0, 0.5, 0.0677], ["N", 0.1667, 0.8333, 0.0677], ["N", 0.0, 0.0, 0.0677], ["N", 0.1667, 0.3333, 0.0677], ["N", 0.3333, 0.6667, 0.0677], ["N", 0.3333, 0.1667, 0.0677], ["N", 0.5, 0.5, 0.0677], ["N", 0.6667, 0.8333, 0.0677], ["N", 0.5, 0.0, 0.0677], ["N", 0.6667, 0.3333, 0.0677], ["N", 0.8333, 0.6667, 0.0677], ["N", 0.8333, 0.1667, 0.0677], ["Ga", 0.0, 0.5, 0.1087], ["Ga", 0.1667, 0.8333, 0.1087], ["Ga", 0.0, 0.0, 0.1087], ["Ga", 0.1667, 0.3333, 0.1087], ["Ga", 0.3333, 0.6667, 0.1087], ["Ga", 0.3333, 0.1667, 0.1087], ["Ga", 0.5, 0.5, 0.1087], ["Ga", 0.6667, 0.8333, 0.1087], ["Ga", 0.5, 0.0, 0.1087], ["Ga", 0.6667, 0.3333, 0.1087], ["Ga", 0.8333, 0.6667, 0.1087], ["Ga", 0.8333, 0.1667, 0.1087], ["N", 0.1667, 0.6667, 0.1221], ["N", 0.3333, 1.0, 0.1221], ["N", 0.1667, 0.1667, 0.1221], ["N", 0.3333, 0.5, 0.1221], ["N", 0.5, 0.8333, 0.1221], ["N", 0.5, 0.3333, 0.1221], ["N", 0.6667, 0.6667, 0.1221], ["N", 0.8333, 1.0, 0.1221], ["N", 0.6667, 0.1667, 0.1221], ["N", 0.8333, 0.5, 0.1221], ["N", 0.0, 0.8333, 0.1221], ["N", 1.0, 0.3333, 0.1221], ["Ga", 0.1667, 0.6667, 0.163], ["Ga", 0.3333, 1.0, 0.163], ["Ga", 0.1667, 0.1667, 0.163], ["Ga", 0.3333, 0.5, 0.163], ["Ga", 0.5, 0.8333, 0.163], ["Ga", 0.5, 0.3333, 0.163], ["Ga", 0.6667, 0.6667, 0.163], ["Ga", 0.8333, 1.0, 0.163], ["Ga", 0.6667, 0.1667, 0.163], ["Ga", 0.8333, 0.5, 0.163], ["Ga", 0.0, 0.8333, 0.163], ["Ga", 1.0, 0.3333, 0.163], ["N", 0.0, 0.5, 0.1764], ["N", 0.1667, 0.8333, 0.1764], ["N", 0.0, 0.0, 0.1764], ["N", 0.1667, 0.3333, 0.1764], ["N", 0.3333, 0.6667, 0.1764], ["N", 0.3333, 0.1667, 0.1764], ["N", 0.5, 0.5, 0.1764], ["N", 0.6667, 0.8333, 0.1764], ["N", 0.5, 0.0, 0.1764], ["N", 0.6667, 0.3333, 0.1764], ["N", 0.8333, 0.6667, 0.1764], ["N", 0.8333, 0.1667, 0.1764], ["Ga", 0.0, 0.5, 0.2174], ["Ga", 0.1667, 0.8333, 0.2174], ["Ga", 0.0, 0.0, 0.2174], ["Ga", 0.1667, 0.3333, 0.2174], ["Ga", 0.3333, 0.6667, 0.2174], ["Ga", 0.3333, 0.1667, 0.2174], ["Ga", 0.5, 0.5, 0.2174], ["Ga", 0.6667, 0.8333, 0.2174], ["Ga", 0.5, 0.0, 0.2174], ["Ga", 0.6667, 0.3333, 0.2174], ["Ga", 0.8333, 0.6667, 0.2174], ["Ga", 0.8333, 0.1667, 0.2174], ["N", 0.1667, 0.6667, 0.2308], ["N", 0.3333, 1.0, 0.2308], ["N", 0.1667, 0.1667, 0.2308], ["N", 0.3333, 0.5, 0.2308], ["N", 0.5, 0.8333, 0.2308], ["N", 0.5, 0.3333, 0.2308], ["N", 0.6667, 0.6667, 0.2308], ["N", 0.8333, 1.0, 0.2308], ["N", 0.6667, 0.1667, 0.2308], ["N", 0.8333, 0.5, 0.2308], ["N", 0.0, 0.8333, 0.2308], ["N", 1.0, 0.3333, 0.2308], ["H", 0.3333, 1.0, 0.2521], ["H", 0.1667, 0.1667, 0.2521], ["H", 0.3333, 0.5, 0.2521], ["H", 0.5, 0.8333, 0.2521], ["H", 0.6667, 0.6667, 0.2521], ["H", 0.6667, 0.1667, 0.2521], ["H", 0.8333, 0.5, 0.2521], ["H", 0.0, 0.8333, 0.2521], ["H", 1.0, 0.3333, 0.2521], ["Al", 0.0045, 0.6519, 0.9467], ["O", 0.73, 0.4321, 0.7163], ["O", 0.4555, 0.227, 0.8729], ["O", 0.823, 0.2043, 0.9607], ["O", 0.3157, 0.6764, 0.6256], ["Zn", 0.996, 0.9357, 0.8903], ["O", 0.9436, 0.8339, 0.778], ["O", 0.8469, 0.5046, 0.6642], ["O", 0.1539, 0.9314, 0.8779], ["O", 0.6994, 0.2141, 0.6708], ["Zn", 0.6513, 0.8587, 0.811], ["Al", 0.9592, 0.971, 0.8028], ["Al", 0.6925, 0.5056, 0.6452], ["O", 0.2554, 0.5802, 0.8217], ["O", 0.0084, 0.3404, 0.6653], ["O", 0.1509, 0.3127, 0.6255], ["O", 0.7097, 0.6524, 0.6684], ["O", 0.3232, 0.1947, 0.9593], ["Al", 0.5257, 0.6501, 0.7532], ["O", 0.8469, 0.5074, 0.7743], ["Al", 0.7744, 0.2748, 0.8449], ["O", 0.656, 0.8089, 0.7705], ["O", 0.016, 0.3667, 0.9119], ["O", 0.3907, 0.9398, 0.8829], ["Zn", 0.8418, 0.8485, 0.65], ["O", 0.5371, 0.4994, 0.6255], ["O", 0.1953, 0.7622, 0.7848], ["Al", 0.6509, 0.1572, 0.9479], ["O", 0.0026, 0.0251, 0.6264], ["O", 0.2661, 0.8436, 0.7194], ["Al", 0.6317, 0.2994, 0.6922], ["Zn", 0.2229, 0.2556, 0.8302], ["O", 0.4684, 0.8773, 0.6768], ["Zn", 0.8212, 0.6204, 0.6968], ["Zn", 0.0898, 0.4251, 0.8094], ["O", 0.8362, 0.3943, 0.8728], ["Zn", 0.3423, 0.8699, 0.7558], ["O", 0.0678, 0.1162, 0.9107], ["O", 0.4788, 0.852, 0.8119], ["Zn", 0.0118, 0.7029, 0.768], ["O", 0.4349, 0.0475, 0.7763], ["Al", 0.4953, 0.3321, 0.9475], ["O", 0.9961, 0.4952, 0.9619], ["O", 0.6848, 0.6202, 0.7499], ["O", 0.4767, 0.6676, 0.8654], ["Zn", 0.6385, 0.3219, 0.8925], ["Al", 0.573, 0.0219, 0.8875], ["Zn", 0.516, 0.0345, 0.8202], ["Al", 0.8515, 0.3458, 0.6487], ["O", 0.9903, 0.7027, 0.7225], ["O", 0.6625, 0.2924, 0.8194], ["O", 0.0005, 0.5036, 0.6254], ["Al", 0.6042, 0.7521, 0.8913], ["O", 0.5611, 0.3231, 0.7623], ["Al", 0.8031, 0.8039, 0.7558], ["O", 0.6975, 0.8448, 0.9616], ["O", 0.6563, 0.1008, 0.8549], ["Al", 0.3299, 0.0456, 0.8676], ["O", 0.841, 0.1857, 0.6267], ["Zn", 0.6562, 0.9094, 0.7264], ["Al", 0.0013, 0.4913, 0.891], ["O", 0.4953, 0.4769, 0.9643], ["Al", 0.9891, 0.3421, 0.9478], ["O", 0.6679, 0.8413, 0.6298], ["Zn", 0.3058, 0.1569, 0.7008], ["Zn", 0.5424, 0.6575, 0.6482], ["O", 0.6357, 0.1619, 0.912], ["Al", 0.7872, 0.3459, 0.7914], ["Zn", 0.1937, 0.7789, 0.8886], ["O", 0.217, 0.2346, 0.6795], ["O", 0.7443, 0.2215, 0.7639], ["O", 0.3335, 0.1702, 0.6267], ["O", 0.2897, 0.3632, 0.925], ["Al", 0.3204, 0.72, 0.7986], ["O", 0.5478, 0.9965, 0.7309], ["Zn", 0.1051, 0.6186, 0.7093], ["Al", 0.0948, 0.1049, 0.7483], ["Zn", 0.5168, 0.1922, 0.6398], ["O", 0.291, 0.9947, 0.6786], ["O", 0.171, 0.595, 0.8751], ["Zn", 0.1638, 0.005, 0.6451], ["Zn", 0.1853, 0.494, 0.6428], ["O", 0.5399, 0.6411, 0.9202], ["Al", 0.1641, 0.1879, 0.9434], ["O", 0.026, 0.0248, 0.9611], ["O", 0.7993, 0.8104, 0.9023], ["Zn", 0.3608, 0.3496, 0.6512], ["O", 0.886, 0.0483, 0.6715], ["Al", 0.9665, 0.0072, 0.6996], ["O", 0.8295, 0.9004, 0.7243], ["Al", 0.5626, 0.1521, 0.7506], ["Zn", 0.1253, 0.3335, 0.696], ["Zn", 0.3948, 0.6713, 0.6923], ["O", 0.8488, 0.6541, 0.9584], ["O", 0.3611, 0.0554, 0.831], ["O", 0.3991, 0.3412, 0.809], ["O", 0.0048, 0.8896, 0.6765], ["Zn", 0.654, 0.0129, 0.6514], ["O", 0.5267, 0.7137, 0.72], ["Zn", 0.5306, 0.8298, 0.9433], ["Al", 0.9993, 0.6511, 0.6435], ["O", 0.8223, 0.916, 0.8257], ["Al", 0.1239, 0.8576, 0.6991], ["O", 0.6066, 0.4249, 0.9197], ["O", 0.5003, 0.0136, 0.6268], ["O", 0.8532, 0.6606, 0.625], ["O", 0.1095, 0.2998, 0.9636], ["Al", 0.2992, 0.5666, 0.8571], ["O", 0.2115, 0.3748, 0.8573], ["O", 0.2594, 0.1728, 0.7633], ["O", 0.6975, 0.3544, 0.624], ["O", 0.3667, 0.6478, 0.9596], ["O", 0.5482, 0.3509, 0.6673], ["O", 0.1265, 0.069, 0.8175], ["O", 0.899, 0.3267, 0.8169], ["Al", 0.4074, 0.3295, 0.7724], ["O", 0.3604, 0.5312, 0.6652], ["O", 0.0257, 0.1811, 0.7238], ["O", 0.145, 0.8223, 0.626], ["Zn", 0.9202, 0.2135, 0.7571], ["O", 0.4891, 0.1653, 0.7136], ["O", 0.1467, 0.7956, 0.9607], ["O", 0.0131, 0.6345, 0.9104], ["O", 0.1156, 0.7103, 0.6738], ["Al", 0.7111, 0.4771, 0.7501], ["Al", 0.3992, 0.5264, 0.9408], ["O", 0.1998, 0.5176, 0.7171], ["O", 0.1145, 0.0054, 0.7207], ["O", 0.6045, 0.9006, 0.9043], ["Al", 0.423, 0.9722, 0.7013], ["Zn", 0.4917, 0.2794, 0.8338], ["O", 0.0949, 0.388, 0.7703], ["Zn", 0.7065, 0.6225, 0.9299], ["Zn", 0.3234, 0.8369, 0.6457], ["O", 0.3914, 0.4635, 0.7549], ["Al", 0.9879, 0.1783, 0.6445], ["Zn", 0.8608, 0.9256, 0.9385], ["O", 0.5317, 0.9929, 0.9617], ["O", 0.3629, 0.6672, 0.7663], ["Zn", 0.148, 0.3043, 0.8944], ["Al", 0.2464, 0.4983, 0.7519], ["O", 0.9635, 0.0748, 0.7736], ["Zn", 0.2716, 0.0499, 0.7956], ["O", 0.6073, 0.2772, 0.9641]]}, "definitions": "The barrier for holes is the channel's valence edge less the insulator's, and that for electrons is the insulator's conduction edge less the channel's. By our own rule, the glass's valence edge passes over one filled level for every 20 anions, which in oxides usually puts it 0.2 to 0.7 eV under the highest, and with nitrogen can put it further. Its conduction edge passes over up to as many empty levels that are spread over fewer than ten atoms.", "run_times": ["r²SCAN and HSE06 on the channel's crystal (4 atoms): 11 s on 16 vCPUs (Intel Xeon).", "melt, quench and vibrations of the glass with PET-MAD, 6 runs (135 atoms): 1,698 to 4,208 s each on 4 vCPUs (AMD EPYC, Intel Xeon).", "r²SCAN relaxation of the glass in the DFT code, 6 runs (135 atoms): 118 to 865 s each on 16 vCPUs (AMD EPYC, Intel Xeon).", "levels of the glass in the DFT code, once with HSE06 and twice with dielectric-dependent PBE0, 6 runs (135 atoms): 339 to 530 s each on 16 vCPUs (AMD EPYC).", "melt and quench of the insulator on the channel with PET-MAD, 10 runs (312 atoms): 685 to 1,460 s each on 16 vCPUs (AMD EPYC, Intel Xeon).", "r²SCAN relaxation of the stack in the DFT code, 10 runs (402 atoms): 312 to 568 s each on 16 vCPUs (AMD EPYC, Intel Xeon)."]}